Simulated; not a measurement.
{"formula": "La5Y3S8", "space_group": "R-3m", "property": "Bader charges", "method": {"name": "r²SCAN, with Bader's analysis of the density", "program": "our DFT code", "known_error": "In our tests on over 100 crystals, our DFT code's and VASP's mean charges of an element differed by 0.01 e in the median, and by about 0.3 e at most, in perchlorates, where our DFT code's match a calculation with all the electrons."}, "notes": ["Sites are numbered by element in the order of the structure's list, and are given only where an element's atoms differ by 0.05 e or more.", "A Bader charge is not an oxidation state: in a salt it's usually smaller, and in an alloy it also counts how the atoms share the space.", "Our own script averages the atoms' charges, and gives any maximum of the density on a bond between two like atoms of a non-metal or metalloid to those atoms.", "Electrons between the atoms, as in an electride, count as an atom's unless the density has a maximum there."], "values": {"mean_charges_e": {"La": 1.52, "Y": 1.81, "S": -1.63}, "charges_of_unlike_sites_e": {"La1": 1.57, "La2": 1.56, "La3": 1.48}, "mean_basin_volumes_Å3": {"La": 22.7, "Y": 15.6, "S": 27.7}}, "structure": {"cell": {"a": 8.108, "c": 20.089}, "sites": [["La", "3a", 0, 0, 0], ["La", "3b", 0, 0, 0.5], ["La", "9d", 0.5, 0, 0.5], ["Y", "9e", 0.5, 0, 0], ["S", "6c", 0, 0, 0.2571], ["S", "18h", 0.1616, 0.8384, 0.5884]], "relaxed_in": "r²SCAN", "starting_structure": "a calculated one from the Alexandria database"}, "ground_state": {"method": "r²SCAN", "program": "our DFT code", "energy_above_hull_meV_per_atom": 9, "magnetic_order": "none"}, "run_times": {"this_property": ["Our DFT code, r²SCAN single point with Bader charges (16 atoms, 6×6×6 k-mesh): 42 s on 4 vCPUs (AMD EPYC)."]}}